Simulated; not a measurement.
{"formula": "Zr8Co3Zn", "space_group": "C222", "property": "magnetic ground state among collinear orders", "method": {"name": "r²SCAN", "program": "dft", "known_error": "On metals of V to Ni other than oxides and halides in our tests, it told rightly whether a magnet has a net moment or is an antiferromagnet in 82 of 96, made strong magnets' net moments 14% too large on average, and gave moments to 13 of 22 that have no magnetic order. Its competing phases and elements may have used any of our builds. Put on one zero, their energies agreed within 0.13 meV per atom in nine of ten, but about one magnetic run in fifty ended in another state."}, "notes": ["The moments are spins alone, and a site's is that within a sphere whose radius is about 0.4 of its atom's shortest bond.", "A label such as Zr1 counts that element's sites, in the structure's order.", "Moments that are too large can reverse the polarisation's sign, as they do in iron.", "r²SCAN puts the magnetic metals Cr, Fe and Co too low in energy beside many of their compounds, so one that has been made can seem unstable, most of all where that element is among its competing phases.", "In our tests r²SCAN made most magnetic metals' net moments too large, a few by over half. A weak moment can be several times too large, and even a large one may not be real."], "caution": "Some of these results are doubtful; see the notes after them.", "structure": {"cell": {"a": 5.412, "b": 9.286, "c": 8.991}, "sites": [["Zr", "4k", 0.25, 0.25, 0.5848], ["Zr", "4k", 0.25, 0.25, 0.9191], ["Zr", "8l", 0.2473, 0.4158, 0.2375], ["Co", "2a", 0, 0, 0], ["Co", "2b", 0, 0.5, 0], ["Co", "2c", 0.5, 0, 0.5], ["Zn", "2d", 0, 0, 0.5]], "relaxed_in": "r²SCAN", "starting_structure": "a calculated one, made by putting other elements into a structure from the Materials Project or the Crystallography Open Database and relaxing it with the learned potential PET-OMat"}, "values": {"magnetic_order": "ferromagnetic", "kind_of_order_is_decided_in_this_method": true, "net_moment_μB_per_formula_unit": 0.64, "magnetisation_T": 0.033, "site_moments_μB": {"Zr1": -0.09, "Zr3": -0.08, "Co1": 0.03, "Co2": 0.51, "Co3": 1.25, "Zn": -0.03}, "spin_polarisation_at_fermi_level_percent": -10, "list_of_orders": [{"order": "parallel spins", "energy_meV_per_magnetic_atom": 0}, {"order": "spins opposed in all of the Co2–Co3 pairs at 4.50 Å, all of the Co2–Co2 pairs at 5.37 Å and all of the Co3–Co3 pairs at 5.37 Å", "energy_meV_per_magnetic_atom": 8.1}, {"order": "another order (1.2 μB on only half of the Co)", "energy_meV_per_magnetic_atom": 9.6}]}, "ground_state": {"method": "r²SCAN", "program": "dft", "energy_above_hull_meV_per_atom": 66}, "notes_on_the_results": {"notes": ["By their coarse meshes of k-points, the list's energies can be several meV off.", "The polarisation is averaged over about 0.1 eV, and is negative since it favours the minority spin.", "This is the lowest state found from 12 collinear starts. The list's distances and energies, per magnetic atom, are from rougher runs with fewer k-points, on the structure relaxed from parallel spins. With the two compared states relaxed and with the full k-points, the best other state lies 6.9 meV per magnetic atom higher. The list leaves out further states, from +14.7 up. The atoms that count as magnetic here are 2/3 of the Co."]}}